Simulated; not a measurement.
{"formula": "AgZn2GaSe4", "space_group": "I-42m", "property": "refractive index and optical absorption", "method": {"name": "r²SCAN by independent particles, moved to HSE06's gap, without excitons, local fields, phonons or spin–orbit coupling", "program": "dft", "known_error": "In our tests on 54 crystals with direct gaps over 1.2 eV, it missed the refractive index measured below the gap by 3% on average, while Abbe numbers were about a quarter too high, and absorption near the edge was often only half the measured."}, "notes": ["The onsets share the error of HSE06's gap. In our tests on 80 compounds of Cu or Ag, HSE06 missed the measured gap by 0.35 eV on average, and was usually too narrow.", "The remaining notes are on the crystal's structure and ground state.", "r²SCAN puts Cu's and Ag's filled d levels too high, so such a compound's gap is typically 0.6 to 1.1 eV too narrow, and can close."], "caution": "Some of these results are doubtful; see the notes after them.", "structure": {"cell": {"a": 5.824, "c": 11.213}, "sites": [["Ag", "2a", 0, 0, 0], ["Zn", "4d", 0, 0.5, 0.25], ["Ga", "2b", 0, 0, 0.5], ["Se", "8i", 0.2346, 0.2346, 0.3707]], "relaxed_in": "r²SCAN", "starting_structure": "a calculated one from the Materials Project"}, "values": {"refractive_index_at_long_wavelengths": 2.57, "electronic_permittivity": 6.6, "refractive_index_at_589_nm": 2.86, "refractive_index_at_589_nm_by_polarisation": {"across c": 2.86, "along c": 2.84}, "birefringence_at_long_wavelengths": 0.012, "birefringence_at_589_nm": 0.025, "abbe_number": null, "onset_of_direct_absorption_at_1_per_μm_eV": 1.9, "onset_above_band_gap_eV": 0.07, "onset_of_direct_absorption_at_10_per_μm_eV": 3.12, "direct_absorption_at_589_nm_per_μm": 3.2, "efficiency_of_an_ideal_solar_cell_0.5_μm_thick_by_direct_absorption_percent": 23.9}, "ground_state": {"method": "r²SCAN", "program": "dft", "energy_above_hull_meV_per_atom": 9, "magnetic_order": "none"}, "notes_on_the_results": {"notes": ["Every transition is moved up by 0.57 eV, which makes the least direct gap 1.84 eV, as in HSE06. That is also its band gap.", "The transition across r²SCAN's least direct gap, at Γ, is allowed: its Kane energy 2|p|²/m is 3.2 eV, as a mean over polarisations (0.00 across c and 9.7 along c). Another strong transition lies only 0.06 eV higher, and isn't counted.", "The polarisations' onsets lie close together: their spread, from where one reaches 1 per μm to where all do, is 0.06 eV.", "Up to 9 eV, the mean ε₂, smoothed, has peaks of 5.9 at 3.7 eV, 10 at 5.6 eV and 9.7 at 6.5 eV.", "Light of 589 nm lies above the direct gap, so the index there is the real part of a complex one, which we haven't tested and which can change fast with the wavelength. The mean index rises by 0.0192 from 656 to 486 nm, for an Abbe number of 96.4, which doesn't count, since the crystal absorbs at or near those wavelengths.", "Sunlight (AM1.5G) offers 18.6 mA/cm² above the band gap of 1.84 eV, of which a film 500 nm thick on a mirror, with no reflection at its front, absorbs 16.9. With only the radiative loss of a perfect absorber with that gap, a film's efficiency would be 23.9%.", "Spin–orbit coupling, which is left out, narrows the band gap by 0.08 eV, and may move the onsets by as much.", "The remaining notes are on the crystal's structure and ground state.", "Learned potentials relaxed some other structures of this formula and put them higher, and DFT didn't calculate them, so one may still be lower."]}, "run_times": {"this_property": ["HSE06 single point (8 atoms, 75 k-points): 20 s on 16 vCPUs (AMD EPYC).", "r²SCAN single point with independent-particle optics, 2 runs (8 atoms, 5×5×5 k-mesh): 25 s (1 k-point for the optics, 13 empty bands) and 3.1 min (36 empty bands) on 4 vCPUs (Intel Xeon).", "Together these used 19 vCPU-minutes."]}}